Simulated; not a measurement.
{"formula": "Ca6Si2Bi", "space_group": "Immm", "property": "plasma frequency and Fermi velocity", "method": {"name": "r²SCAN", "program": "The DFT code and BoltzTraP2 26.3.1", "known_error": "In our tests on 28 metals, its plasma frequencies missed the measured ones by 13% in the median and were mostly too high, most of all in the magnets Fe and FeSn, at 1.7 and 2.6 times the measured."}, "notes": ["BoltzTraP2 interpolated the bands from 200 irreducible k-points. The sums over the Fermi surface are at 300 K, without spin–orbit coupling. The plasma frequency is Drude's, unscreened. All electrons are taken to have one mean free path λ, which isn't calculated. Correlations that make electrons heavier are left out."], "values": {"plasma_frequency_eV": 0.91, "rms_fermi_velocity_1e5_m_per_s": 1.74, "resistivity_times_mean_free_path_1e-16_ohm_m2": 112, "lowest_plasma_frequency_eV": 0.86, "highest_plasma_frequency_eV": 0.94, "resistivity_times_mean_free_path_along_best_axis_1e-16_ohm_m2": 106, "resistivity_times_mean_free_path_along_worst_axis_1e-16_ohm_m2": 118}, "structure": {"cell": {"a": 9.709, "b": 10.281, "c": 10.791}, "sites": [["Ca", "8l", 0, 0.2806, 0.2323], ["Ca", "8m", 0.2017, 0, 0.1796], ["Ca", "8n", 0.2757, 0.3113, 0], ["Si", "4g", 0, 0.1202, 0], ["Si", "4i", 0, 0, 0.3899], ["Bi", "2b", 0, 0.5, 0.5], ["Bi", "2d", 0.5, 0, 0.5]], "relaxed_in": "r²SCAN", "starting_structure": "a calculated one from the Alexandria database"}, "ground_state": {"method": "r²SCAN", "program": "dft", "energy_above_hull_meV_per_atom": 78, "magnetic_order": "none"}, "notes_on_the_results": {"notes": ["The plasma frequency is 0.94 eV along b, 0.91 along a and 0.86 along c, with a root mean square of 0.91. On their own k-mesh, these sums have 0.31 states per eV and atom at the Fermi level.", "The resistivity times λ is 106 × 10⁻¹⁶ Ω m² along a, 114 along b and 118 along c, with a harmonic mean of 112."]}, "run_times": {"this_property": ["r²SCAN single point with band energies, 5 runs (18 atoms, 96 k-points): from 13 s (bands at 74 k-points) to 66 s (bands at 320 k-points) on 16 vCPUs, summing to 3.7 min.", "BoltzTraP2, band interpolation and Boltzmann transport, 3 runs (18 atoms): from 2 s (7 bands, 38 irreducible k-points) to 3 s (6 bands, 200 irreducible k-points) on 4 vCPUs (AMD EPYC), summing to 7 s.", "Together these used 59 vCPU-minutes."]}}